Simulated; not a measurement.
{"material": "Pm-3m ScPt(110) on Ccce AuSn₄(110)", "family": "joints between two conductors", "design": {"substrate": "AuSn4", "film": "ScPt", "fit": 1}, "method": "One abrupt interface between two stoichiometric slabs in vacuum, at 0 K, with the film strained to the substrate. Indices are on the axes of each space group's standard setting. Each crystal was relaxed beforehand in r²SCAN+rVV10 in VASP. The learned potential PET-MAD ranked its faces and endings, and with D3 chose the arrangement, and but for magnetic metals and some other magnets set the film's thinning and inner displacements and each slab's far face, which DFT holds as they are. r²SCAN+rVV10 in our DFT code (PAW, 480 eV, dipole correction) relaxed up to 6 Å on each side of the interface, and the same atoms of each slab alone, for up to three pairs of endings. The values are those of the pair with the highest work of separation less the cost of its two cuts, which is the potential's less what the bare slabs gain in DFT.", "check_against_measurements": {"summary": "The works were compared with published values for 30 pairs. The 6 pairs of solid elements, whose values rest on estimated surface energies, were 0.27 J/m² off (root mean square), but the 24 of a metal on a carbide, nitride or boride, mostly measured as liquid drops and then raised by 28% (the median by which the solid metals' calculated surface energies exceed their liquids' measured surface tensions), were 1.3 J/m² too high on average, and their differences hardly beat predicting none (1.15 against 1.26 J/m²). The work functions of 41 faces, nearly all of elements, were 0.31 eV off, and 0.11 eV too low on average. Works between other compounds, and the distance, are unchecked. About a fifth of the library was added after this comparison: most of its magnets, ordered alloys and semimetals, every crystal of over 24 atoms, and those with Pr, Nd or a noble gas.", "properties": {"work of separation": {"bar": "missed, with an error in a change of 1.18 J/m², against a bar of 0.45 and 1.44 for predicting no change", "least_change_taken_as_resolved": "1.45 J/m²"}, "contact potential": {"bar": "missed, with an error in a change of 0.41 eV, against a bar of 0.30 and 0.82 for predicting no change", "least_change_taken_as_resolved": "0.45 eV"}}}, "warnings": ["Nothing tests how far the two crystals would react in time, or whether this interface could be grown. Other faces, endings or oxygen contents can give very different values."], "caution": "Some of these results are doubtful; see the notes after them.", "substrate": {"formula": "AuSn4", "space_group": "Ccce", "lattice_lengths_A": [6.533, 11.803, 6.516], "face": "(110)", "cells_in_the_ending": 1, "outer_planes_before_relaxing": "AuSn, Sn at 0.4 Å, Sn at 1.4 Å, Sn at 1.9 Å", "on_the_relaxed_bare_face": "each element's outermost atom lies at a depth of 0.0 Å for Sn and 0.6 Å for Au", "bare_work_function_eV": 4.34}, "film": {"formula": "ScPt", "space_group": "Pm-3m", "lattice_lengths_A": [3.282, 3.282, 3.282], "face": "(110)", "cells_in_the_ending": 1, "outer_planes_before_relaxing": "ScPt, ScPt at 2.3 Å", "on_the_relaxed_bare_face": "each element's outermost atom lies at a depth of 0.0 Å for Sc and 0.3 Å for Pt", "note": "The lattice lengths are the unstrained crystal's, and the bare levels the strained film's.", "bare_work_function_eV": 3.71}, "fit": "6 cells of ScPt(110) on 2 of AuSn₄(110), with [001] along [001], in 87.9 Å² and 110 atoms; the film is strained by −0.7% and −3.1% in the plane and +1.9% along its normal", "values": {"work_of_separation_J_per_m2": 1.95, "shortest_distance_across_A": 2.69, "contact_potential_eV": -0.63}, "standard_errors": {}, "definitions": {"work_of_separation_J_per_m2": "The energy to part the interface into two relaxed slabs, with the film still strained.", "shortest_distance_across_A": "The shortest distance between an atom of the substrate and one of the film.", "contact_potential_eV": "The film's work function less the substrate's, on the bare faces that join."}, "search": ["the learned potential PET-MAD, with D3's dispersion, relaxed 30 placings of 3 pairs of endings, and has a work of separation of 2.02 J/m² for this one", "AuSn₄ ends, before relaxing and in one cell of its face, in AuSn, Sn at 0.4 Å, Sn at 1.4 Å, Sn at 1.9 Å", "ScPt ends, before relaxing and in one cell of its face, in ScPt, ScPt at 2.3 Å"], "other_endings": ["in the same DFT with AuSn₄ ending in Sn, AuSn at 1.6 Å, Sn at 1.9 Å, Sn at 2.9 Å, which ranks 0.12 J/m² behind: contact potential −0.56 eV and work of separation 1.82 J/m², with a bare work function of 4.27 eV for AuSn₄ and Pt–Sn nearest across (its joined cell's furthest atom, of Sn, moved 2.46 Å; less sure, for a rearranged joined cell)", "in the same DFT with AuSn₄ ending in Sn, AuSn at 1.1 Å, Sn at 1.4 Å, Sn at 2.3 Å, which ranks 0.19 J/m² behind: contact potential −0.55 eV and work of separation 1.74 J/m², with a bare work function of 4.26 eV for AuSn₄ and Pt–Sn nearest across (its joined cell's furthest atom, of Sn, moved 1.09 Å)"], "bonding": "shortest distance across 2.69 Å (Pt–Sn, the film's atom first); contacts within 1.17 times their covalent radii and 0.7 Å of both atoms' shortest: Pt–Sn 6.8 per nm² at 2.69–3.14 Å, Pt–Au 2.3 per nm² at 2.78–2.92 Å, Sc–Au 4.6 per nm² at 2.84–3.06 Å, Sc–Sn 12.5 per nm² at 2.89–3.27 Å", "structure": {"cell_A": [[6.516, 0.0, 0.0], [0.0, 13.49, 0.0], [0.0, 0.0, 38.4]], "symbols": "Sn Sn Sn Au Sn Sn Sn Sn Au Sn Sn Sn Sn Au Sn Sn Sn Sn Au Sn Sn Sn Sn Au Sn Sn Sn Sn Au Sn Sn Sn Sn Au Sn Sn Sn Sn Au Sn Sn Sn Sn Au Sn Sn Sn Sn Au Sn Sc Pt Sc Pt Sc Pt Sc Pt Sc Pt Sc Pt Sc Pt Sc Pt Sc Pt Sc Pt Sc Pt Sc Pt Sc Pt Sc Pt Sc Pt Sc Pt Sc Pt Sc Pt Sc Pt Sc Pt Sc Pt Sc Pt Sc Pt Sc Pt Sc Pt Sc Pt Sc Pt Sc Pt Sc Pt Sc Pt", "substrate_atoms": 50, "positions_from_the_learned_potential_A": [[1.85, 4.91, 6.86], [1.72, 1.41, 7.43], [4.63, 1.39, 8.36], [0.02, 6.12, 8.65], [4.31, 4.39, 8.57], [1.19, 3.68, 9.6], [2.26, 0.38, 10.26], [5.36, 6.61, 11.16], [3.26, 4.67, 11.31], [5.42, 2.84, 11.42], [2.18, 2.33, 12.51], [1.08, 5.58, 13.02], [4.34, 5.03, 14.01], [0.0, 3.16, 14.2], [4.34, 1.29, 14.38], [1.03, 0.79, 15.32], [2.14, 4.06, 15.95], [5.51, 3.46, 16.99], [3.28, 1.65, 16.87], [5.35, 6.47, 17.14], [1.92, 6.19, 18.14], [0.3, 2.93, 19.68], [3.19, 2.24, 19.52], [6.44, 0.12, 19.82], [4.05, 4.96, 19.72], [1.85, 11.65, 6.86], [1.72, 8.15, 7.43], [4.63, 8.13, 8.36], [0.02, 12.86, 8.65], [4.31, 11.14, 8.57], [1.19, 10.42, 9.6], [2.26, 7.13, 10.26], [5.36, 13.35, 11.16], [3.26, 11.42, 11.31], [5.42, 9.59, 11.42], [2.18, 9.07, 12.51], [1.08, 12.32, 13.02], [4.34, 11.78, 14.01], [0.0, 9.91, 14.2], [4.34, 8.04, 14.38], [1.1, 7.54, 15.36], [2.19, 10.74, 15.95], [5.53, 10.23, 16.9], [3.34, 8.42, 17.02], [5.32, 13.22, 17.25], [1.89, 12.89, 18.0], [0.19, 9.5, 19.61], [3.25, 9.09, 19.69], [6.27, 6.76, 19.79], [3.97, 12.17, 19.88], [4.99, 10.48, 31.54], [0.1, 8.23, 31.23], [4.98, 8.23, 29.11], [0.09, 10.48, 29.16], [4.98, 10.49, 26.79], [0.1, 8.24, 26.79], [4.99, 8.2, 24.49], [0.1, 10.44, 24.35], [5.0, 10.38, 22.04], [0.16, 8.22, 22.27], [4.99, 5.98, 31.54], [0.1, 3.73, 31.23], [4.98, 3.73, 29.11], [0.09, 5.98, 29.16], [4.98, 5.99, 26.79], [0.1, 3.74, 26.79], [4.97, 3.74, 24.48], [0.18, 5.94, 24.36], [5.0, 6.04, 22.2], [0.12, 3.73, 22.33], [4.99, 1.49, 31.54], [0.1, 12.73, 31.23], [4.98, 12.73, 29.11], [0.09, 1.49, 29.16], [4.98, 1.5, 26.79], [0.1, 12.74, 26.79], [4.99, 12.71, 24.56], [0.05, 1.5, 24.39], [4.97, 1.45, 21.91], [0.03, 12.64, 22.42], [1.73, 10.48, 31.54], [3.35, 8.23, 31.23], [1.72, 8.23, 29.11], [3.35, 10.48, 29.16], [1.72, 10.49, 26.79], [3.35, 8.24, 26.79], [1.71, 8.23, 24.48], [3.35, 10.46, 24.43], [1.74, 10.58, 21.97], [3.27, 8.21, 22.34], [1.73, 5.98, 31.54], [3.35, 3.73, 31.23], [1.72, 3.73, 29.11], [3.35, 5.98, 29.16], [1.72, 5.99, 26.79], [3.35, 3.74, 26.79], [1.74, 3.69, 24.45], [3.26, 5.99, 24.37], [1.74, 5.94, 21.76], [3.36, 3.72, 22.29], [1.73, 1.49, 31.54], [3.35, 12.73, 31.23], [1.72, 12.73, 29.11], [3.35, 1.49, 29.16], [1.72, 1.5, 26.79], [3.35, 12.74, 26.79], [1.7, 12.73, 24.52], [3.38, 1.47, 24.33], [1.7, 1.34, 21.96], [3.41, 12.72, 22.46]], "relaxed_positions_A": [[1.85, 4.91, 6.86], [1.72, 1.41, 7.43], [4.63, 1.39, 8.36], [0.02, 6.12, 8.65], [4.31, 4.39, 8.57], [1.19, 3.68, 9.6], [2.26, 0.38, 10.26], [5.36, 6.61, 11.16], [3.26, 4.67, 11.31], [5.42, 2.84, 11.42], [2.18, 2.33, 12.51], [1.08, 5.58, 13.02], [4.34, 5.03, 14.01], [0.0, 3.16, 14.2], [4.34, 1.29, 14.38], [1.05, 0.8, 15.33], [2.15, 4.07, 15.93], [5.52, 3.42, 17.02], [3.28, 1.65, 16.88], [5.36, 6.45, 17.16], [1.93, 6.18, 18.12], [0.3, 2.92, 19.71], [3.21, 2.23, 19.54], [6.4, 0.12, 19.86], [4.05, 4.97, 19.73], [1.85, 11.65, 6.86], [1.72, 8.15, 7.43], [4.63, 8.13, 8.36], [0.02, 12.86, 8.65], [4.31, 11.14, 8.57], [1.19, 10.42, 9.6], [2.26, 7.13, 10.26], [5.36, 13.35, 11.16], [3.26, 11.42, 11.31], [5.42, 9.59, 11.42], [2.18, 9.07, 12.51], [1.08, 12.32, 13.02], [4.34, 11.78, 14.01], [0.0, 9.91, 14.2], [4.34, 8.04, 14.38], [1.13, 7.55, 15.36], [2.19, 10.79, 15.94], [5.59, 10.17, 16.97], [3.34, 8.44, 17.02], [5.35, 13.19, 17.26], [1.9, 12.91, 18.04], [0.22, 9.45, 19.66], [3.25, 9.1, 19.72], [6.3, 6.71, 19.81], [3.98, 12.14, 19.91], [4.99, 10.46, 31.59], [0.1, 8.21, 31.28], [4.99, 8.21, 29.16], [0.1, 10.46, 29.21], [4.99, 10.47, 26.84], [0.1, 8.22, 26.84], [4.99, 8.2, 24.54], [0.09, 10.42, 24.41], [5.0, 10.37, 22.09], [0.16, 8.2, 22.29], [4.99, 5.96, 31.59], [0.1, 3.71, 31.28], [4.99, 3.71, 29.16], [0.1, 5.96, 29.21], [4.99, 5.97, 26.84], [0.1, 3.72, 26.84], [4.97, 3.73, 24.52], [0.17, 5.94, 24.42], [5.0, 6.04, 22.24], [0.12, 3.76, 22.33], [4.99, 1.46, 31.59], [0.1, 12.7, 31.28], [4.99, 12.71, 29.16], [0.1, 1.46, 29.21], [4.99, 1.47, 26.84], [0.1, 12.71, 26.84], [5.0, 12.71, 24.59], [0.06, 1.49, 24.45], [4.98, 1.44, 21.97], [0.05, 12.6, 22.44], [1.73, 10.46, 31.59], [3.36, 8.21, 31.28], [1.73, 8.21, 29.16], [3.35, 10.46, 29.21], [1.73, 10.47, 26.84], [3.36, 8.22, 26.84], [1.72, 8.22, 24.51], [3.36, 10.46, 24.52], [1.75, 10.55, 22.03], [3.29, 8.18, 22.35], [1.73, 5.96, 31.59], [3.36, 3.71, 31.28], [1.73, 3.71, 29.16], [3.35, 5.96, 29.21], [1.73, 5.97, 26.84], [3.36, 3.72, 26.84], [1.74, 3.68, 24.48], [3.29, 5.99, 24.44], [1.74, 5.93, 21.84], [3.38, 3.7, 22.31], [1.73, 1.46, 31.59], [3.36, 12.7, 31.28], [1.73, 12.71, 29.16], [3.35, 1.46, 29.21], [1.73, 1.47, 26.84], [3.36, 12.71, 26.84], [1.7, 12.72, 24.56], [3.38, 1.47, 24.39], [1.71, 1.35, 22.0], [3.4, 12.72, 22.48]], "largest_force_eV_per_A": 0.019}, "notes_on_the_results": {"warnings": ["The joined cell has rearranged, moving an atom of Sn in AuSn₄ by 1.3 Å, and another search could end elsewhere."]}, "run_times": ["structure search with the learned potential PET-MAD and D3 (110 atoms): 196 s on 16 vCPUs (AMD EPYC).", "r²SCAN+rVV10 relaxation of a slab in our DFT code, 7 runs (50 to 110 atoms): 154 to 786 s each on 16 vCPUs (Intel Xeon).", "r²SCAN+rVV10 single point of a slab in our DFT code, 3 runs (110 atoms): 164 to 189 s each on 60 vCPUs (AMD EPYC, Intel Xeon).", "r²SCAN+rVV10 single point of a slab in our DFT code, 4 runs (50 to 60 atoms): 139 to 216 s each on 16 vCPUs (Intel Xeon)."]}